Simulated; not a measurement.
{"formula": "Ag2ZnSiS4", "space_group": "Pc", "property": "point defect", "of": {"defect": "N on S's site", "site": ["S", "2a", 0.6124, 0.1265, 0.0075]}, "method": {"name": "r²SCAN supercell at one k-point, searched from several starting structures in PBEsol, corrected for its size, and set against HSE06's band edges", "program": "VASP 6.6.1, with our DFT code for the band edges and the permittivity, and pydefect 0.10.1 for the correction", "known_error": "Twenty-four acceptors' levels were 0.26 eV from measured ones on average, and mostly too deep; formation energies were 0.5 eV off for Schottky and Frenkel pairs, nearly all in halides, and a like calculation of neutral oxygen vacancies was 0.8 eV off."}, "notes": ["N₂ is taken as no richer than at 1000 K and 1 bar, and all else is at 0 K.", "The remaining notes are on the crystal's structure and ground state.", "r²SCAN puts Cu's and Ag's filled d levels too high, so such a compound's gap is typically 0.6 to 1.1 eV too narrow, and can close."], "caution": "Some of these results are doubtful; see the notes after them.", "structure": {"cell": {"a": 6.427, "b": 6.553, "c": 10.163, "beta": 128.8}, "sites": [["Ag", "2a", 0, 0.1536, 0], ["Ag", "2a", 0.234, 0.3205, 0.7475], ["Zn", "2a", 0.7418, 0.3142, 0.242], ["Si", "2a", 0.4979, 0.184, 0.4951], ["S", "2a", 0.1529, 0.1994, 0.4816], ["S", "2a", 0.4096, 0.3156, 0.2733], ["S", "2a", 0.6124, 0.1265, 0.0075], ["S", "2a", 0.8166, 0.3406, 0.7188]], "relaxed_in": "r²SCAN", "starting_structure": "a calculated one from the Materials Project"}, "values": {"host_band_gap_eV": 2.95, "stable_charges": [2, -1], "further_charges_may_be_stable": true, "transition_levels": [{"charges": "+2/-1", "above_valence_band_eV": 0.18, "below_conduction_band_eV": 2.77}], "formation_energy_with_fermi_level_at_valence_band_top_eV": {"+2": 3.19, "+1": 3.38, "0": 3.59, "-1": 3.73}, "formation_energy_with_fermi_level_in_mid_gap_eV": 2.25, "growth_for_these_energies": {"favours_the_defect": "most", "chemical_potentials_from_elements_at_0_K_eV": {"N": -1.03, "S": -0.42}, "in_equilibrium_with": ["N₂ gas at 1000 K and 1 bar", "solid ZnS from the Materials Project", "solid Si₃N₄ from the Materials Project", "solid Ag₈SiS₆ from the Materials Project"]}, "unpaired_electrons": {"+2": 1, "-1": 0}}, "ground_state": {"method": "r²SCAN", "program": "our DFT code", "energy_above_hull_meV_per_atom": 0, "magnetic_order": "none"}, "notes_on_the_results": {"notes": ["Charges from +3 to −1 were calculated, in a supercell of 64 atoms whose images lie 12.1 Å apart. There, at one mean-value k-point, away from Γ, VASP relaxed 15 defect structures with PBEsol, and then, with r²SCAN, the best at each charge that the defect held. A relaxation stops, often at its first step in the second functional, once it is predicted to gain under 4 meV more in the first or 8 meV in the second, and that gain is counted. One that runs out of steps may have up to 50 meV left. The size correction (after Kumagai and Oba) uses a static permittivity of 8.5 to 8.7 by axis. Of three sites it is on the one that is lowest at a charge of −1, by 0.00 and 0.09 eV in PBEsol. Its other charges were started only there, and on another site its levels may differ. Of the four sites that S has, only three were calculated.", "Aligned by the mean electrostatic potential, HSE06's valence-band top lies 0.52 eV below r²SCAN's, and its conduction-band bottom 0.19 eV above r²SCAN's, whose gap is 2.24 eV with the supercell's settings. Unless it is said below, a deep level stays put while those edges move, so its depth changes by that edge's shift.", "The level (+2/−1) takes more than one electron at once, but there the charge +1 lies 0.01 eV higher and 0 lies 0.04 eV higher, so near that a negative U isn't shown.", "At a charge of −1, it has 1 Si at 1.67 Å, 1 Zn at 1.92 Å and 2 Ag at 2.23 Å, where S had 1 Si at 2.14 Å, 1 Zn at 2.32 Å and 2 Ag at 2.54 Å, and lies 0.3 Å off the site. At a charge of +2, with one unpaired electron and 52% of the atoms' spin on one N, one S and one Ag, it has 1 Si at 1.74 Å, 1 S at 1.77 Å and 2 Ag at 2.25 to 2.37 Å, where S had 1 Si at 2.14 Å, 1 Zn at 2.32 Å and 2 Ag at 2.54 Å, and lies 1.3 Å off the site, and one Zn atom has moved 0.8 Å away from the defect's site.", "That near the valence-band top, and at so high a charge, (+2/−1) may not lie in the gap at all, given the error of the correction for the cell's size.", "These further numbers aren't settled. At a charge of 0 the search for a trapped hole found one that is bound by 0.70 eV, but only 24% of it lies on its leading atom. The distortion that traps the hole costs 0.27 eV, so that its light would peak at 1.98 eV.", "With the Fermi level at the valence-band top, the formation energy is 4.48 eV at a charge of +3. By these runs that charge is never stable, and in a larger cell the defect may not keep it.", "The level (+2/−1) lies inside r²SCAN's own valence band, and would leave the gap if it moved with that edge to HSE06's. Only the nearest neighbours are listed, so longer bonds may be left out. HSE06 often makes so wide a gap too narrow, by a few tenths of an eV or, in the widest, by over 2 eV, so levels may lie further from one edge or both than is given, and one just inside the true gap may be missed. The edges' error also passes into the formation energies of charged states, and of those with a shallow or localised carrier."]}, "run_times": {"this_property": ["Our DFT code, r²SCAN single point (16 atoms, 36 k-points): 14 s on 4 vCPUs (AMD EPYC).", "Our DFT code, HSE06 single point with band energies (16 atoms, 36 k-points, bands at 1 k-point): 2.1 min on 16 vCPUs (AMD EPYC).", "Our DFT code, r²SCAN single point with band energies (16 atoms, 60 k-points, bands at 4 k-points): 22 s on 4 vCPUs (AMD EPYC).", "Our DFT code, r²SCAN DFPT Γ-point phonons, permittivity and Born charges with their ground state (16 atoms, 48 k-points, further k-points of its own for the field's response): 1.8 min on 16 vCPUs (AMD EPYC).", "pydefect, finite-size charge corrections, 20 runs: 2 to 3 s each on 4 vCPUs (AMD EPYC), summing to 45 s.", "Its runs, timed or not, include those on the perfect crystal, and any on an element, but not those behind its hull of competing phases."]}}